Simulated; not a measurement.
{"formula": "InBF4", "space_group": "Pnma", "property": "quasiparticle band gap", "method": {"name": "G₀W₀ from r²SCAN, without phonons or spin–orbit coupling, but for the values that name the coupling", "program": "dft", "known_error": "In our tests on 11 crystals to which it gave over 7 eV, G₀W₀ from r²SCAN missed the measured band gap by 0.45 eV on average and by up to 0.9, and was too wide in all five oxides and too narrow in three of four fluorides."}, "notes": ["For the gap with spin–orbit coupling, each band edge is moved as the coupling moves it in r²SCAN.", "Excitons absorb light below this gap: in our calculations on halides by 0.1 eV in a network with a narrow gap, as in PbI₂, and by 0.5 to 2.3 eV where the gap is wide or the complexes are separate, as in NaCl, LiF and Cs₂TiBr₆.", "The DFT code gives the quasiparticle levels, and our own scripts extrapolate them in plane waves and k-points and interpolate them onto a denser mesh of k-points.", "Coordinates of k are in the reciprocal axes of the conventional cell."], "caution": "Some of these results are doubtful; see the notes after them.", "structure": {"cell": {"a": 9.054, "b": 5.606, "c": 7.282}, "sites": [["In", "4c", 0.184, 0.25, 0.1697], ["B", "4c", 0.0694, 0.25, 0.6844], ["F", "4c", 0.1858, 0.25, 0.557], ["F", "4c", 0.4333, 0.25, 0.9038], ["F", "8d", 0.0821, 0.0458, 0.7967]], "relaxed_in": "r²SCAN", "starting_structure": "a measured one from the Crystallography Open Database"}, "values": {"band_gap_eV": 7.79, "gap_type": "indirect, but nearly direct", "valence_top_at": "zone-boundary point k = (0, 0.5, 0)", "conduction_bottom_at": "zone-boundary point k = (0, 0.5, 0.5)", "least_direct_gap_eV": 7.81, "least_direct_gap_at": "zone-boundary point k = (0, 0.5, 0.5)", "numerical_error_eV": 0.07, "quasiparticle_weight_at_valence_top": 0.84, "quasiparticle_weight_at_conduction_bottom": 0.86, "gap_between_the_same_states_in_r²SCAN_eV": 4.67, "gap_between_the_same_states_with_bare_exchange_eV": 11.2, "band_gap_with_spin_orbit_eV": 7.77, "least_direct_gap_with_spin_orbit_eV": 7.79}, "ground_state": {"method": "r²SCAN", "program": "dft", "energy_above_hull_meV_per_atom": 0, "band_gap_eV": 4.66, "magnetic_order": "none"}, "notes_on_the_results": {"notes": ["Other k-points, in another valley or along a flat band, lie so near an edge in energy that whether the gap is direct is too close to tell. Taken at face value, the valence band is about as high at a point near k = (0.08, 0.28, 0) as at the zone-boundary point k = (0, 0.5, 0).", "On 16 k-points, with the screening and the empty bands cut off at 100 eV, G₀W₀'s gap is an unconverged 7.51 eV. Extrapolating the mesh, from 8 and 16 points, changes that by −0.01 eV. Extrapolating the basis, by runs with harder PAW files and cutoffs of up to 260 eV on a coarser mesh, and by a remainder that is fitted to higher cutoffs in small cells, changes it by +0.29 eV. The numerical error is about ±0.07 eV, mostly from the basis.", "Leaving out phonons usually makes so wide a gap wider than the real one, but G₀W₀ itself can fall short here, and the two errors then partly cancel: against measured gaps with the phonons' narrowing removed, G₀W₀ from r²SCAN was 0.3 eV too narrow in MgO and 0.9 in LiF."]}, "run_times": {"this_property": ["G₀W₀@r²SCAN quasiparticle energies with their ground state, 3 runs (24 atoms): from 24 s (2 k-points, 927 bands, 100 eV screening cutoff) to 48 s (2 k-points, 1,007 bands, 105 eV screening cutoff) on 4 vCPUs (AMD EPYC), summing to 1.9 min.", "G₀W₀@r²SCAN quasiparticle energies with their ground state, 2 runs (24 atoms): 29 s (16 k-points, 927 bands, 100 eV screening cutoff) and 31 s (2 k-points, 1,883 bands, 165 eV screening cutoff) on 16 vCPUs (AMD EPYC).", "G₀W₀@r²SCAN quasiparticle energies with their ground state (24 atoms, 2 k-points, 3,623 bands, 260 eV screening cutoff): 49 s on 60 vCPUs (Intel Xeon).", "r²SCAN single point with band energies, 2 runs (24 atoms, 24 k-points, bands at 2 k-points): 12 s each on 4 vCPUs (AMD EPYC).", "r²SCAN+SOC single point with band energies (24 atoms, 24 k-points, with a search for the band edges over many further k-points): 15 s on 16 vCPUs (AMD EPYC).", "Together these used 78 vCPU-minutes."]}}